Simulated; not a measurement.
{"formula": "C12H18O4", "space_group": "Cc", "property": "Bader charges", "method": {"name": "r²SCAN+rVV10, with Bader's analysis of the density", "program": "our DFT code", "known_error": "In our tests on over 100 crystals, our DFT code's and VASP's mean charges of an element differed by 0.01 e in the median, and by about 0.3 e at most, in perchlorates, where our DFT code's match a calculation with all the electrons."}, "notes": ["Sites are numbered by element in the order of the structure's list, and are given only where an element's atoms differ by 0.05 e or more.", "A Bader charge is not an oxidation state: in a salt it's usually smaller, and in an alloy it also counts how the atoms share the space.", "Our own script averages the atoms' charges, and gives any maximum of the density on a bond between two like atoms of a non-metal or metalloid to those atoms.", "The remaining notes are on the crystal's structure and ground state.", "In a crystal of molecules, the gap in r²SCAN+rVV10 was typically 35 to 45% narrower than by G₀W₀ in our tests."], "values": {"mean_charges_e": {"C": 0.24, "H": 0.1, "O": -1.15}, "charges_of_unlike_sites_e": {"C1": -0.01, "C2": 0.05, "C3": 0.99, "C4": 0.51, "C5": 0.52, "C6": 0.52, "C7": -0.07, "C8": 0.49, "C9": -0.04, "C10": -0.04, "C11": -0.03, "C12": -0.06, "H1": 0.03, "H2": 0.03, "H3": 0.02, "H4": 0.04, "H5": 0.01, "H6": 0.64, "H7": 0.02, "H8": 0.06, "H9": 0.03, "H10": 0.03, "H11": 0.65, "H12": 0.03, "H13": 0.03, "H14": 0.04, "H15": 0.02, "H16": 0.06, "H17": 0.02, "H18": 0.01, "O1": -1.11, "O2": -1.19, "O3": -1.21, "O4": -1.1}, "mean_basin_volumes_Å3": {"C": 8.7, "H": 6.2, "O": 14.6}}, "structure": {"cell": {"a": 7.799, "b": 20.604, "c": 7.653, "beta": 115.8}, "sites": [["C", "4a", 0, 0.0372, 0], ["C", "4a", 0.0296, 0.3682, 0.8604], ["C", "4a", 0.0596, 0.1076, 0.0193], ["C", "4a", 0.1936, 0.3641, 0.8033], ["C", "4a", 0.193, 0.1834, 0.2536], ["C", "4a", 0.2466, 0.2021, 0.4621], ["C", "4a", 0.2931, 0.1514, 0.6176], ["C", "4a", 0.3493, 0.1605, 0.1968], ["C", "4a", 0.3544, 0.0898, 0.6384], ["C", "4a", 0.4127, 0.0476, 0.5218], ["C", "4a", 0.4356, 0.3523, 0.342], ["C", "4a", 0.4948, 0.0643, 0.4069], ["H", "4a", 0.0057, 0.0154, 0.8729], ["H", "4a", 0.0367, 0.4742, 0.8367], ["H", "4a", 0.0683, 0.3373, 0.9889], ["H", "4a", 0.0948, 0.0107, 0.1292], ["H", "4a", 0.1305, 0.2278, 0.1704], ["H", "4a", 0.1348, 0.263, 0.5818], ["H", "4a", 0.1537, 0.3873, 0.6615], ["H", "4a", 0.2701, 0.1702, 0.7385], ["H", "4a", 0.3201, 0.3892, 0.9083], ["H", "4a", 0.2891, 0.351, 0.3252], ["H", "4a", 0.3737, 0.2892, 0.8561], ["H", "4a", 0.3689, 0.2353, 0.5057], ["H", "4a", 0.3896, 0.2013, 0.1306], ["H", "4a", 0.3626, 0.0668, 0.77], ["H", "4a", 0.3541, 0.466, 0.4839], ["H", "4a", 0.3953, -0.004, 0.5402], ["H", "4a", 0.4376, 0.3741, 0.2131], ["H", "4a", 0.4904, 0.3029, 0.354], ["O", "4a", 0.0566, 0.1327, 0.1907], ["O", "4a", 0.0893, 0.2399, 0.4553], ["O", "4a", 0.2344, 0.2972, 0.7934], ["O", "4a", 0.2553, 0.1123, 0.0512]], "relaxed_in": "r²SCAN+rVV10", "starting_structure": "a measured one from the Crystallography Open Database"}, "ground_state": {"method": "r²SCAN+rVV10", "program": "our DFT code", "energy_above_hull_meV_per_atom": 204, "magnetic_order": "none"}, "notes_on_the_results": {"notes": ["The remaining notes are on the crystal's structure and ground state.", "Its volume ends 7% smaller than in the measured structure from which it began. The calculation leaves out thermal and zero-point expansion."]}, "run_times": {"this_property": ["Our DFT code, r²SCAN+rVV10 single point with Bader charges (68 atoms, 75 k-points): 47 s on 16 vCPUs (Intel Xeon)."]}}